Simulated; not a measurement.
{"formula": "ZrS2", "space_group": "P-3m1", "property": "band gap", "method": {"name": "HSE06, without phonons or spin–orbit coupling, but for the values that name the coupling", "program": "dft", "known_error": "In our tests on 150 semiconductors to which it gave 1 to 4 eV, HSE06 missed the measured gap by 0.3 eV on average, and was up to about 1 eV too narrow in ionic ones."}, "notes": ["HSE06's band edges were sought on its k-mesh, at points where the ground state's bands lie at or near their edges, and where its own levels pointed to a narrower gap. So a place that symmetry doesn't fix is usually taken from those bands, and is only rough.", "Coordinates of k are in the reciprocal axes of the conventional cell."], "structure": {"cell": {"a": 3.674, "c": 5.86}, "sites": [["Zr", "1a", 0, 0, 0], ["S", "2d", "1/3", "2/3", 0.2462]], "relaxed_in": "r²SCAN+rVV10", "starting_structure": "a calculated one from the Materials Project"}, "values": {"band_gap_eV": 1.67, "gap_type": "indirect", "valence_top_at": "near k = (0.06, 0.03, 0)", "conduction_bottom_at": "L", "least_direct_gap_eV": 2.39, "least_direct_gap_at": "Γ", "band_gap_with_spin_orbit_eV": 1.66}, "measured": ["Measured: band gap 1.82 eV.", "Measured: band gap 1.68 eV (1T).", "Measured: band gap 1.7 eV (1T)."], "ground_state": {"method": "r²SCAN+rVV10", "program": "dft", "energy_above_hull_meV_per_atom": 0, "band_gap_eV": 1.16, "magnetic_order": "none"}, "notes_on_the_results": {"notes": ["The gap with spin–orbit coupling is HSE06's, less the 0.01 eV that the coupling takes from the gap in r²SCAN on this structure."]}, "run_times": {"this_property": ["HSE06 single point with band energies (3 atoms, 288 k-points, bands at 3 k-points): 39 s on 16 vCPUs (AMD EPYC).", "r²SCAN single point, 2 runs (3 atoms): 1 s (144 k-points) and 2 s (700 k-points) on 4 vCPUs (AMD EPYC).", "r²SCAN single point with band energies, 2 runs (3 atoms, 144 k-points): 2 s (bands at 127 k-points) and 2 s (bands at 41 k-points) on 4 vCPUs (AMD EPYC).", "r²SCAN+SOC single point with band energies (3 atoms, 144 k-points, with a search for the band edges): 29 s on 4 vCPUs (AMD EPYC).", "Together these used 13 vCPU-minutes.", "Of these, the runs added for a study of the band edges with spin–orbit coupling used 2.4 vCPU-minutes."]}}